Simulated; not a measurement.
{"formula": "FeS2", "space_group": "Pnnm", "property": "Seebeck coefficient against doping and temperature", "of": {"carriers": "holes"}, "method": {"name": "Boltzmann equation at a constant relaxation time, on r²SCAN's bands with spin–orbit coupling", "program": "The DFT code and BoltzTraP2 26.3.1"}, "notes": ["Each mass is that of one parabolic band with as many holes and the same conductivity or Seebeck coefficient. Those are of the holes alone, and count the undoped crystal's own among them.", "The values without an axis are for grains of all orientations side by side.", "While one sign of carrier conducts, the coefficient depends on how the relaxation time changes with energy, and not on its length. The second set of values has scattering in proportion to the density of states, which in doped crystals missed measurements by more, nearly always falling short, and sometimes had the wrong sign.", "Doping only moves the Fermi level in the static crystal's bands, which is crude at 10²¹ per cm³. Phonon drag and polarons are left out, and whether the crystal can be so doped or so heated isn't calculated.", "The remaining notes are on the crystal's structure and ground state.", "The gap in r²SCAN is typically 20 to 30% too narrow, by our tests."], "caution": "Some of these results are doubtful; see the notes after them.", "values": {"net_doping_per_cm3": [1e+18, 1e+19, 1e+20, 1e+21], "seebeck_coefficient_microvolt_per_K": {"300 K": [598, 402, 224, 134], "600 K": [776, 578, 384, 216], "900 K": [686, 647, 451, 262]}, "seebeck_coefficient_with_scattering_by_density_of_states_microvolt_per_K": {"300 K": [509, 312, 128, -4], "600 K": [639, 441, 247, 84], "900 K": [650, 526, 331, 151]}, "seebeck_coefficient_by_axis_microvolt_per_K": {"a": {"300 K": [583, 386, 205, 100], "600 K": [739, 541, 348, 183], "900 K": [667, 617, 422, 235]}, "b": {"300 K": [609, 413, 235, 134], "600 K": [787, 589, 395, 225], "900 K": [680, 660, 465, 275]}, "c": {"300 K": [641, 446, 281, 199], "600 K": [834, 636, 441, 254], "900 K": [714, 675, 478, 281]}}, "conductivity_over_relaxation_time_1e18_per_ohm_m_s": {"300 K": [0.026, 0.26, 2.4, 17], "600 K": [0.017, 0.16, 1.6, 14], "900 K": [0.015, 0.13, 1.3, 12]}, "conductivity_over_relaxation_time_by_axis_1e18_per_ohm_m_s": {"a": {"300 K": [0.049, 0.48, 4.4, 25], "600 K": [0.025, 0.24, 2.4, 18], "900 K": [0.018, 0.16, 1.6, 14]}, "b": {"300 K": [0.017, 0.17, 1.6, 12], "600 K": [0.012, 0.12, 1.2, 10], "900 K": [0.011, 0.095, 0.95, 9.0]}, "c": {"300 K": [0.012, 0.12, 1.2, 13], "600 K": [0.013, 0.13, 1.3, 14], "900 K": [0.014, 0.12, 1.2, 12]}}, "undoped_seebeck_coefficient_microvolt_per_K": {"600 K": -124, "900 K": -192}, "undoped_seebeck_coefficient_with_scattering_by_density_of_states_microvolt_per_K": {"600 K": 461, "900 K": 124}, "undoped_seebeck_coefficient_by_axis_microvolt_per_K": {"a": {"600 K": 29, "900 K": -174}, "b": {"600 K": -243, "900 K": -243}, "c": {"600 K": -240, "900 K": -171}}, "undoped_conductivity_over_relaxation_time_1e18_per_ohm_m_s": {"600 K": 5e-05, "900 K": 0.0081}, "undoped_conductivity_over_relaxation_time_by_axis_1e18_per_ohm_m_s": {"a": {"600 K": 6.6e-05, "900 K": 0.0098}, "b": {"600 K": 4e-05, "900 K": 0.0065}, "c": {"600 K": 4.6e-05, "900 K": 0.0078}}, "undoped_carriers_of_each_sign_per_cm3": {"600 K": 1400000000000000.0, "900 K": 2.6e+17}, "fermi_level_below_the_valence_band_top_eV": {"300 K": [-0.11, -0.05, 0.02, 0.11], "600 K": [-0.31, -0.19, -0.07, 0.06], "900 K": [-0.54, -0.37, -0.19, 0.0]}, "conductivity_mass_in_electron_masses": {"300 K": [1.1, 1.1, 1.2, 1.7], "600 K": [1.7, 1.7, 1.7, 2.0], "900 K": [2.2, 2.2, 2.2, 2.4]}, "seebeck_mass_in_electron_masses": {"300 K": [2.2, 2.3, 2.5, 5.2], "600 K": [4.5, 4.5, 4.6, 5.5], "900 K": [5.1, 5.2, 5.2, 5.4]}, "highest_power_factor_over_relaxation_time_1e10_W_per_m_K2_s": {"300 K": 30, "600 K": 66, "900 K": 81}, "doping_at_that_power_factor_per_cm3": {"300 K": 1e+21, "600 K": 1e+21, "900 K": 1e+21}, "seebeck_coefficient_at_that_power_factor_microvolt_per_K": {"300 K": 134, "600 K": 216, "900 K": 262}, "gap_of_these_bands_eV": 1.32}, "structure": {"cell": {"a": 4.431, "b": 5.401, "c": 3.379}, "sites": [["Fe", "2a", 0, 0, 0], ["S", "4g", 0.201, 0.3778, 0]], "relaxed_in": "r²SCAN", "starting_structure": "a measured one from the Crystallography Open Database"}, "ground_state": {"method": "r²SCAN", "program": "dft", "energy_above_hull_meV_per_atom": 0, "magnetic_order": "none"}, "notes_on_the_results": {"notes": ["The undoped crystal's own electrons and holes change the coefficient by 10 μV/K or more up to 10¹⁸ per cm³ at 900 K, and the second set's often at heavier doping and lower temperature too. Those values hang on the gap, and on giving electrons and holes the same relaxation time. r²SCAN usually makes a gap too narrow. HSE06 gives these bands a gap of 2.23 eV.", "The bands have a gap of 1.32 eV, against a gap of 1.34 eV without spin–orbit coupling.", "Within 0.3 eV of their top, the valence bands have maxima at a point near k = (0.42, 0, 0) (2 valleys), at a point near k = (0.04, 0.42, 0.22) (4 valleys, 0.13 eV lower), at a point near k = (0, 0.5, 0.23) (2 valleys, 0.15 eV lower) and at a point near k = (0, 0, 0.23) (2 valleys, 0.28 eV lower). Here k is in the reciprocal axes of the conventional cell. Valleys with a barrier of under 15 meV between them count as one. Where two bands cross, the interpolation can make the crossing look like a valley.", "The sums count the calculated bands' states within 1.2 eV of the band edges, with BoltzTraP2's limit on the Fermi function's argument (fd._FD_XMAX) set to 60. For the second set, our script finds the mean squared velocity at each energy in bins of 0.005 meV, on up to eight randomly shifted k-meshes.", "BoltzTraP2 interpolated the bands from 542 k-points that symmetry leaves distinct, and misses further points near the edges by about 2 meV. As a check, the sums were repeated with those further points in the interpolation, with other random shifts. That changes the given tables of Seebeck coefficients and conductivities by 2% or less, with a coefficient's size taken as at least 86 μV/K and at most 500.", "The undoped values hang on the gap, and the coefficient above all on the assumption that electrons and holes have the same relaxation time. At 600 and 900 K the two sets disagree even in its sign, so the bands alone don't settle it. At 600 K they hold only for a perfect crystal, since a real one's defects can outnumber so few carriers. At 300 K so few carriers cross the gap that they aren't given.", "The highest power factor is sought among the dopings of 10¹⁷ to 10²¹ per cm³ that give the coefficient the carriers' own sign, and leave the Fermi level within 0.5 eV of the gap. At 300, 600 and 900 K it is still rising at one of those limits."], "on_the_method": {"known_error": "In our only tests with gaps over 1 eV in r²SCAN, on three oxides and TiCoSb, whose gaps reach 2.2 eV, it fell short of all 14 measured coefficients, typically by a third."}}, "run_times": {"this_property": ["r²SCAN+SOC single point with band energies, 3 runs (6 atoms, 120 k-points): from 9 s (bands at 183 k-points) to 19 s (bands at 299 k-points) on 16 vCPUs (AMD EPYC), summing to 38 s.", "r²SCAN+SOC single point with band energies (6 atoms, 120 k-points, bands at 4 k-points): 8 s on 4 vCPUs (AMD EPYC).", "BoltzTraP2, band interpolation and Boltzmann transport, 2 runs (6 atoms, 12 bands): 87 s (582 irreducible k-points) and 92 s (542 irreducible k-points) on 4 vCPUs (AMD EPYC).", "BoltzTraP2, band interpolation and search for valleys (6 atoms, 12 bands, 542 irreducible k-points): 29 s on 4 vCPUs (AMD EPYC).", "Together these used 25 vCPU-minutes."]}}